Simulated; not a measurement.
{"formula": "Rh4Ir5Pt", "space_group": "C2/m", "property": "orbital make-up of the electronic states", "method": {"name": "r²SCAN, with Löwdin's projections of the states", "program": "our DFT code", "known_error": "In our tests on 61 crystals, our DFT code and VASP agreed within 0.05 eV on a centre and 1 point on a share nine times in ten, but another choice of orbitals often changes a share by 10 to 60% of itself, and typically moves a centre by 0.1 eV, or by 0.3 for an early metal's d and 0.7 for a metal's p."}, "notes": ["Our DFT code projects the states on free atoms' orbitals, made orthogonal by Löwdin's method, and our own script averages over energy, so counts and shares are approximate.", "A shell's centre is the mean energy of the middle 80% of its filled states, over all its element's atoms, and its marks are the means around their 10% and 90% points. Its count includes its share of the bonds, so a formally empty shell has one too.", "Energies are from the Fermi level, and states are counted down to −12 eV. A shell may have gaps between its marks, so its centre is a mean and needn't be a level. Weight in a distant band can pull a mark far out, and the centre too.", "Densities of states are of both spins, and are converged to about 5%, except beside narrow peaks and in dips. Those at the Fermi level are averaged over about 0.1 eV, so beside a steep edge they take in its tail.", "The rest of the states lies in shells that aren't named, such as most elements' outer s, or in no orbital, as between the atoms. Most metals' empty p shells aren't projected on, so their neighbours' counts and shares take in part of that weight.", "These states are calculated without spin–orbit coupling, which would split Ir 5d and Pt 5d."], "structure": {"cell": {"a": 14.096, "b": 2.711, "c": 7.679, "beta": 105.85}, "sites": [["Rh", "4i", 0.2013, 0, 0.6014], ["Rh", "4i", 0.3994, 0, 0.1951], ["Ir", "2a", 0, 0, 0], ["Ir", "4i", 0.1997, 0, 0.0994], ["Ir", "4i", 0.3982, 0, 0.7031], ["Pt", "2c", 0, 0, 0.5]], "relaxed_in": "r²SCAN", "starting_structure": "a calculated one from the Alexandria database"}, "values": {"filled_shells": {"Rh 4d": {"electrons_per_atom": 8.2, "centre_eV": -3.19, "lower_mark_eV": -6.0, "upper_mark_eV": -0.7}, "Ir 5d": {"electrons_per_atom": 7.8, "centre_eV": -3.88, "lower_mark_eV": -6.7, "upper_mark_eV": -0.9}, "Pt 5d": {"electrons_per_atom": 8.8, "centre_eV": -4.05, "lower_mark_eV": -6.5, "upper_mark_eV": -1.2}}, "states_at_the_fermi_level_per_eV_per_atom": 1.05, "mean_states_per_eV_per_atom_in_ranges_from_the_fermi_level": {"−1.5 to 0 eV": 1.04, "−0.3 to 0 eV": 1.01, "0 to 0.3 eV": 1.17, "0 to 1.5 eV": 1.03}, "shares_at_the_fermi_level_percent": {"Ir 5d": 44, "Rh 4d": 43, "Pt 5d": 8, "the rest": 5}, "states_at_the_fermi_level_per_eV_per_atom_of_its_element": {"Rh 4d": 1.13, "Ir 5d": 0.92, "Pt 5d": 0.8}}, "ground_state": {"method": "r²SCAN", "program": "our DFT code", "energy_above_hull_meV_per_atom": 18, "magnetic_order": "none"}, "notes_on_the_results": {"notes": ["Within 1.5 eV of the Fermi level the density of states, per eV and atom and averaged over about 0.1 eV, is highest (1.57) at +0.55 eV. Within 1.5 eV of the Fermi level it is lowest (0.27) at the upper end of that range."]}, "run_times": {"this_property": ["Our DFT code, r²SCAN single point with density of states (10 atoms, 845 k-points, 5,625-point k-mesh for the density of states): 96 s on 16 vCPUs (AMD EPYC)."]}}